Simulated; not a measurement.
{"material": "C2/m Pt₃Si(110) on I4₁/amd YSi₂(001)", "family": "joints between two conductors", "design": {"substrate": "YSi2", "film": "Pt3Si", "fit": 1}, "method": "One abrupt interface between two stoichiometric slabs in vacuum, at 0 K, with the film strained to the substrate. Indices are on the axes of each space group's standard setting. Each crystal was relaxed beforehand in r²SCAN+rVV10 in VASP. The learned potential PET-MAD ranked its faces and endings, and with D3 chose the arrangement, and but for magnetic metals and some other magnets set the film's thinning and inner displacements and each slab's far face, which DFT holds as they are. r²SCAN+rVV10 in our DFT code (PAW, 480 eV, dipole correction) relaxed up to 6 Å on each side of the interface, and the same atoms of each slab alone, for up to three pairs of endings. The values are those of the pair with the highest work of separation less the cost of its two cuts, which is the potential's less what the bare slabs gain in DFT.", "check_against_measurements": {"summary": "The works were compared with published values for 30 pairs. The 6 pairs of solid elements, whose values rest on estimated surface energies, were 0.27 J/m² off (root mean square), but the 24 of a metal on a carbide, nitride or boride, mostly measured as liquid drops and then raised by 28% (the median by which the solid metals' calculated surface energies exceed their liquids' measured surface tensions), were 1.3 J/m² too high on average, and their differences hardly beat predicting none (1.15 against 1.26 J/m²). The work functions of 41 faces, nearly all of elements, were 0.31 eV off, and 0.11 eV too low on average. Works between other compounds, and the distance, are unchecked. About a fifth of the library was added after this comparison: most of its magnets, ordered alloys and semimetals, every crystal of over 24 atoms, and those with Pr, Nd or a noble gas.", "properties": {"work of separation": {"bar": "missed, with an error in a change of 1.18 J/m², against a bar of 0.45 and 1.44 for predicting no change", "least_change_taken_as_resolved": "1.45 J/m²"}, "contact potential": {"bar": "missed, with an error in a change of 0.41 eV, against a bar of 0.30 and 0.82 for predicting no change", "least_change_taken_as_resolved": "0.45 eV"}}}, "warnings": ["Nothing tests how far the two crystals would react in time, or whether this interface could be grown. Other faces, endings or oxygen contents can give very different values."], "caution": "Some of these results are doubtful; see the notes after them.", "substrate": {"formula": "YSi2", "space_group": "I4_1/amd", "lattice_lengths_A": [3.953, 3.953, 14.593], "face": "(001)", "cells_in_the_ending": 1, "outer_planes_before_relaxing": "Si, Y at 1.2 Å, Si at 2.4 Å", "on_the_relaxed_bare_face": "each element's outermost atom lies at a depth of 0.0 Å for Si and 1.1 Å for Y", "bare_work_function_eV": 4.55}, "film": {"formula": "Pt3Si", "space_group": "C2/m", "lattice_lengths_A": [7.682, 7.844, 5.382], "face": "(110)", "cells_in_the_ending": 1, "outer_planes_before_relaxing": "Pt₂Si, Pt at 0.5 Å, Pt at 2.1 Å, Pt₂Si at 2.6 Å", "on_the_relaxed_bare_face": "each element's outermost atom lies at a depth of 0.0 Å for Pt and 0.0 Å for Si", "note": "The lattice lengths are the unstrained crystal's, and the bare levels the strained film's.", "bare_work_function_eV": 5.49}, "fit": "3 cells of Pt₃Si(110) on 5 of YSi₂(001), with [1-12] along [1-10], in 78.1 Å² and 132 atoms; the film is strained by +1.4% and −1.1% in the plane and −0.1% along its normal", "values": {"work_of_separation_J_per_m2": 3.75, "shortest_distance_across_A": 2.31, "contact_potential_eV": 0.94}, "standard_errors": {"work_of_separation_J_per_m2": 0.11, "shortest_distance_across_A": 0.01}, "definitions": {"work_of_separation_J_per_m2": "The energy to part the interface into two relaxed slabs, with the film still strained.", "shortest_distance_across_A": "The shortest distance between an atom of the substrate and one of the film.", "contact_potential_eV": "The film's work function less the substrate's, on the bare faces that join.", "standard_errors": "Rough allowances for tied endings, a field in a slab, charge in r²SCAN's bands or a semimetal's gap on the k-mesh. They aren't statistical, and leave out the method's own error."}, "search": ["the learned potential PET-MAD, with D3's dispersion, relaxed 32 placings of 2 pairs of endings, and has a work of separation of 3.76 J/m² for this one", "YSi₂ ends, before relaxing and in one cell of its face, in Si, Y at 1.2 Å, Si at 2.4 Å", "Pt₃Si ends, before relaxing and in one cell of its face, in Pt₂Si, Pt at 0.5 Å, Pt at 2.1 Å, Pt₂Si at 2.6 Å"], "other_endings": ["in the same DFT with Pt₃Si ending in Pt, Pt₂Si at 0.4 Å, Pt₂Si at 2.4 Å, Pt at 2.9 Å, which ranks 0.17 J/m² behind: contact potential +0.94 eV and work of separation 3.54 J/m², with a bare work function of 5.49 eV for Pt₃Si and Pt–Si nearest across (its joined cell's furthest atom, of Pt, moved 1.16 Å; less sure, for the start of a reaction or of mixing)", "another pair of endings ties with the first, in this ranking or in the potential's alone, so its values could have come first"], "bonding": "shortest distance across 2.31 Å (Pt–Si, the film's atom first); contacts within 1.17 times their covalent radii and 0.7 Å of both atoms' shortest: Pt–Si 24.3 per nm² at 2.31–2.66 Å, Pt–Y 7.7 per nm² at 2.90–3.11 Å, Si–Y 2.6 per nm² at 3.51 Å", "structure": {"cell_A": [[3.953, 3.953, 0.0], [-11.858, 7.905, 0.0], [0.0, 0.0, 40.32]], "symbols": "Si Y Si Si Y Si Si Y Si Si Y Si Si Y Si Si Y Si Si Y Si Si Y Si Si Y Si Si Y Si Si Y Si Si Y Si Si Y Si Si Y Si Si Y Si Si Y Si Si Y Si Si Y Si Si Y Si Si Y Si Si Pt Pt Pt Pt Pt Pt Si Si Pt Pt Pt Pt Pt Pt Si Si Pt Pt Pt Pt Pt Pt Si Si Pt Pt Pt Pt Pt Pt Si Si Pt Pt Pt Pt Pt Pt Si Si Pt Pt Pt Pt Pt Pt Si Si Pt Pt Pt Pt Pt Pt Si Si Pt Pt Pt Pt Pt Pt Si Si Pt Pt Pt Pt Pt Pt Si", "substrate_atoms": 60, "positions_from_the_learned_potential_A": [[-5.93, 7.9, 7.06], [-7.9, 9.88, 8.15], [-5.93, 7.9, 9.34], [-5.93, 9.88, 10.59], [-7.91, 7.9, 11.78], [-5.93, 9.88, 12.9], [-7.91, 9.88, 14.15], [-5.94, 7.86, 15.29], [-7.93, 9.81, 16.45], [-8.01, 7.77, 17.69], [-6.05, 9.7, 18.64], [-8.27, 7.39, 20.1], [-1.97, 3.95, 7.06], [-3.95, 5.93, 8.15], [-1.97, 3.95, 9.34], [-1.97, 5.93, 10.59], [-3.95, 3.95, 11.78], [-1.98, 5.93, 12.9], [-3.95, 5.93, 14.15], [-1.96, 3.99, 15.29], [-3.91, 5.94, 16.55], [-3.9, 4.03, 17.93], [-1.9, 6.0, 18.92], [-4.19, 4.13, 20.42], [-1.97, 7.9, 7.06], [-7.9, 5.93, 8.15], [-1.97, 7.9, 9.34], [-5.93, 5.93, 10.59], [-3.95, 7.9, 11.78], [-5.93, 5.93, 12.9], [-7.91, 5.93, 14.15], [-5.89, 3.95, 15.31], [-7.9, 5.81, 16.48], [-3.88, 7.89, 17.9], [-5.91, 5.97, 18.83], [-4.07, 8.52, 20.39], [-9.88, 7.9, 7.06], [0.0, 1.97, 8.15], [-9.88, 7.9, 9.34], [-9.88, 9.88, 10.59], [-7.91, 11.86, 11.78], [1.98, 1.98, 12.9], [0.0, 1.98, 14.15], [-9.91, 7.88, 15.29], [-0.02, 2.04, 16.47], [-0.0, 0.01, 17.64], [1.96, 2.0, 18.61], [-11.47, 7.9, 20.01], [1.98, 3.95, 7.06], [0.0, 5.93, 8.15], [1.98, 3.95, 9.34], [-1.97, 1.97, 10.59], [-0.0, 3.95, 11.78], [-1.98, 1.98, 12.9], [0.0, 5.93, 14.15], [1.96, 3.98, 15.3], [0.02, 6.07, 16.52], [0.0, 4.05, 17.72], [-1.91, 2.02, 18.79], [0.12, 3.78, 20.09], [-4.68, 8.94, 33.26], [-4.15, 6.71, 33.26], [-1.62, 5.28, 33.11], [-6.99, 9.4, 33.01], [-8.84, 6.3, 31.16], [-3.54, 7.77, 30.79], [-6.29, 7.81, 30.7], [-7.18, 10.8, 31.01], [-2.56, 6.85, 28.81], [-7.33, 5.89, 28.8], [-6.11, 9.86, 28.75], [-4.87, 7.36, 28.35], [-2.65, 7.99, 26.66], [-6.67, 6.84, 26.28], [-9.47, 6.8, 26.14], [-4.93, 8.49, 26.18], [-6.98, 11.19, 24.08], [-6.52, 8.86, 24.16], [-3.96, 7.55, 24.1], [-7.84, 6.25, 23.89], [-6.17, 7.71, 21.21], [-9.71, 6.48, 21.88], [-6.19, 4.87, 21.84], [-1.66, 6.52, 22.27], [-3.36, 3.67, 33.26], [1.12, 5.39, 33.26], [3.65, 3.96, 33.11], [-5.67, 4.13, 33.01], [-3.57, 4.98, 31.16], [-2.22, 2.5, 30.79], [-1.02, 6.5, 30.7], [-5.86, 5.53, 31.01], [-1.24, 1.58, 28.81], [-2.06, 4.57, 28.8], [-4.8, 4.59, 28.75], [0.4, 6.04, 28.35], [-1.33, 2.72, 26.66], [-1.42, 5.54, 26.32], [-4.18, 5.54, 26.22], [-3.61, 3.28, 26.26], [-5.57, 5.93, 24.13], [-5.14, 3.63, 24.3], [-2.74, 2.28, 24.07], [-2.68, 5.05, 23.83], [0.35, 5.91, 21.29], [-3.81, 6.31, 21.34], [-1.89, 4.15, 21.28], [-1.17, 2.01, 22.2], [1.91, 2.36, 33.26], [-9.42, 8.03, 33.26], [-6.89, 6.59, 33.11], [-0.4, 2.81, 33.01], [1.7, 3.66, 31.16], [-8.81, 9.09, 30.79], [0.3, 1.23, 30.7], [-0.59, 4.22, 31.01], [-7.83, 8.17, 28.81], [3.21, 3.25, 28.8], [0.47, 3.28, 28.75], [-10.14, 8.68, 28.35], [-7.92, 9.31, 26.66], [-0.04, 0.27, 26.26], [1.12, 4.28, 26.22], [1.61, 2.05, 26.43], [-0.45, 4.6, 24.34], [0.06, 2.37, 24.2], [-9.38, 9.05, 24.31], [2.63, 3.84, 23.82], [1.14, 1.39, 21.75], [2.24, 3.92, 21.1], [-8.09, 9.66, 20.79], [-8.15, 8.14, 22.55]], "relaxed_positions_A": [[-5.93, 7.9, 7.06], [-7.9, 9.88, 8.15], [-5.93, 7.9, 9.34], [-5.93, 9.88, 10.59], [-7.91, 7.9, 11.78], [-5.93, 9.88, 12.9], [-7.91, 9.88, 14.15], [-5.93, 7.86, 15.28], [-7.91, 9.89, 16.46], [-8.0, 7.8, 17.6], [-6.04, 9.66, 18.61], [-8.45, 7.48, 20.11], [-1.97, 3.95, 7.06], [-3.95, 5.93, 8.15], [-1.97, 3.95, 9.34], [-1.97, 5.93, 10.59], [-3.95, 3.95, 11.78], [-1.98, 5.93, 12.9], [-3.95, 5.93, 14.15], [-1.96, 3.98, 15.32], [-3.96, 5.85, 16.53], [-3.93, 3.99, 17.95], [-1.92, 6.0, 18.86], [-4.24, 4.23, 20.52], [-1.97, 7.9, 7.06], [-7.9, 5.93, 8.15], [-1.97, 7.9, 9.34], [-5.93, 5.93, 10.59], [-3.95, 7.9, 11.78], [-5.93, 5.93, 12.9], [-7.91, 5.93, 14.15], [-5.91, 3.92, 15.33], [-7.92, 5.8, 16.45], [-3.96, 7.8, 17.79], [-6.03, 5.88, 18.81], [-4.28, 9.05, 21.0], [-9.88, 7.9, 7.06], [0.0, 1.97, 8.15], [-9.88, 7.9, 9.34], [-9.88, 9.88, 10.59], [-7.91, 11.86, 11.78], [1.98, 1.98, 12.9], [0.0, 1.98, 14.15], [-9.9, 7.91, 15.27], [-0.01, 2.04, 16.49], [0.02, 0.04, 17.72], [2.0, 2.01, 18.59], [-11.16, 7.81, 20.21], [1.98, 3.95, 7.06], [0.0, 5.93, 8.15], [1.98, 3.95, 9.34], [-1.97, 1.97, 10.59], [0.0, 3.95, 11.78], [-1.98, 1.98, 12.9], [0.0, 5.93, 14.15], [1.96, 3.99, 15.31], [0.03, 6.01, 16.55], [0.03, 4.04, 17.83], [-1.88, 2.04, 18.82], [0.22, 3.78, 20.36], [-4.67, 8.95, 33.4], [-4.14, 6.71, 33.4], [-1.61, 5.28, 33.24], [-6.98, 9.4, 33.14], [-8.83, 6.3, 31.3], [-3.53, 7.77, 30.92], [-6.28, 7.82, 30.83], [-7.17, 10.81, 31.14], [-2.55, 6.86, 28.94], [-7.32, 5.89, 28.93], [-6.11, 9.87, 28.89], [-4.86, 7.36, 28.48], [-2.64, 8.0, 26.8], [-6.68, 6.84, 26.44], [-9.46, 6.78, 26.31], [-4.92, 8.47, 26.34], [-7.24, 11.11, 24.34], [-6.53, 8.88, 24.35], [-3.99, 7.55, 24.23], [-7.85, 6.28, 24.06], [-6.18, 7.66, 21.09], [-9.77, 6.63, 22.15], [-6.16, 4.94, 22.02], [-1.69, 6.53, 22.32], [-3.35, 3.68, 33.4], [1.13, 5.4, 33.4], [3.66, 3.96, 33.24], [-5.66, 4.13, 33.14], [-3.56, 4.98, 31.3], [-2.22, 2.5, 30.92], [-1.01, 6.5, 30.83], [-5.86, 5.54, 31.14], [-1.23, 1.59, 28.94], [-2.05, 4.57, 28.93], [-4.79, 4.6, 28.89], [0.41, 6.04, 28.48], [-1.32, 2.73, 26.8], [-1.42, 5.55, 26.45], [-4.19, 5.52, 26.31], [-3.61, 3.27, 26.4], [-5.58, 5.89, 24.29], [-5.18, 3.57, 24.39], [-2.79, 2.23, 24.22], [-2.62, 5.03, 23.97], [0.38, 5.98, 21.35], [-3.81, 6.48, 21.29], [-1.95, 4.31, 21.31], [-1.29, 2.22, 22.28], [1.92, 2.36, 33.4], [-9.41, 8.03, 33.4], [-6.88, 6.6, 33.24], [-0.39, 2.81, 33.14], [1.71, 3.66, 31.3], [-8.8, 9.09, 30.92], [0.31, 1.23, 30.83], [-0.58, 4.22, 31.14], [-7.82, 8.17, 28.94], [3.22, 3.26, 28.93], [0.48, 3.28, 28.89], [-10.13, 8.68, 28.48], [-7.91, 9.31, 26.8], [-0.07, 0.27, 26.41], [1.1, 4.21, 26.41], [1.67, 1.97, 26.43], [-0.43, 4.45, 24.53], [-0.03, 2.18, 24.25], [-9.49, 8.81, 24.29], [2.39, 3.69, 23.98], [0.97, 1.77, 21.55], [2.45, 4.1, 21.19], [-8.11, 9.68, 20.9], [-7.95, 8.13, 22.64]], "largest_force_eV_per_A": 0.049}, "notes_on_the_results": {"warnings": ["The joined cell has rearranged, moving an atom of Si in YSi₂ by 1.4 Å and an atom of Pt in Pt₃Si by 2.2 Å, and another search could end elsewhere.", "The crystals have begun to react or mix, and the values include that. These atoms have lost at least half of their shortest bonds to their own crystal, and are bonded to the other: 2 Pt of Pt₃Si (from Si to Si)."]}, "run_times": ["structure search with the learned potential PET-MAD and D3 (132 atoms): 294 s on 16 vCPUs (AMD EPYC).", "r²SCAN+rVV10 relaxation of a slab in our DFT code, 5 runs (60 to 132 atoms): 61 to 647 s each on 16 vCPUs (AMD EPYC, Intel Xeon).", "r²SCAN+rVV10 single point of a slab in our DFT code, 5 runs (60 to 132 atoms): 26 to 283 s each on 16 vCPUs (AMD EPYC, Intel Xeon)."]}